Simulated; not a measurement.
{"formula": "Na2SeO3", "space_group": "P2_1/c", "property": "dielectric response", "method": {"name": "r²SCAN perturbation theory, at 0 K", "program": "dft", "known_error": "In our tests against measurements, in r²SCAN, electronic permittivities of main-group and closed-shell compounds were typically 4% too high (65 crystals), and static ones under 20 were 4% off (85, mostly measured at room temperature)."}, "notes": ["The indices and the reflectance, at normal incidence, hold well below the gap and above the vibrations, and the polarisability is by Clausius and Mossotti's relation. A single permittivity is a mean over directions, and the single index and the reflectance follow from the mean electronic permittivity. The principal indices are listed lowest first, and the birefringence is their spread.", "Tensors have x along a and y in the plane of a and b, and a Born tensor is that of the atom at its site's listed position, with a row for each direction of the field. An element's sites are numbered in the structure's order.", "The listed frequencies are harmonic, at Γ and transverse, with each degenerate set given once. Stability away from Γ wasn't calculated.", "The remaining notes are on the crystal's structure and ground state.", "The gap in r²SCAN is typically 20 to 30% too narrow, by our tests."], "values": {"static_permittivity": 6.43, "electronic_permittivity": 2.76, "ionic_permittivity": 3.67, "refractive_index": 1.66, "principal_refractive_indices": [1.596, 1.686, 1.699], "birefringence": 0.103, "reflectance_below_the_gap": 0.062, "electronic_polarisability_Å3_per_formula_unit": 7.27, "static_permittivity_tensor": [[5.98, 0, -0.39], [0, 7.05, 0], [-0.39, 0, 6.26]], "electronic_permittivity_tensor": [[2.74, 0, -0.17], [0, 2.84, 0], [-0.17, 0, 2.69]], "born_charges_e": [{"site": "Na1", "mean": 1.04, "tensor": [[1.03, -0.03, 0.02], [0, 0.98, 0.04], [0, -0.01, 1.09]]}, {"site": "Na2", "mean": 1.12, "tensor": [[1.11, 0.01, 0.01], [0.01, 1.23, -0.07], [0.01, 0.01, 1.03]]}, {"site": "Se", "mean": 2.34, "tensor": [[2.26, -0.05, -0.66], [-0.15, 2.71, -0.05], [-0.69, 0.07, 2.07]]}, {"site": "O1", "mean": -1.54, "tensor": [[-1.08, 0.38, 0.39], [0.15, -1.89, -0.81], [0.1, -0.59, -1.64]]}, {"site": "O2", "mean": -1.47, "tensor": [[-1.03, 0.28, 0.23], [0, -1.98, -0.81], [-0.01, -0.42, -1.4]]}, {"site": "O3", "mean": -1.5, "tensor": [[-2.28, 0.09, 0.01], [0, -1.06, 0.05], [0.6, 0.06, -1.15]]}], "infrared_active_frequencies_cm-1": [78, 87, 109, 126, 134, 147, 164, 165, 173, 176, 183, 189, 194, 200, 216, 221, 230, 251, 257, 266, 270, 376, 391, 394, 413, 438, 443, 701, 702, 712, 771, 776, 781], "permittivity_that_each_adds": [0.01, 0.0, 0.03, 0.53, 0.54, 0.13, 0.37, 0.08, 0.01, 0.1, 0.08, 0.16, 0.04, 0.15, 0.04, 0.11, 0.0, 0.12, 0.06, 0.06, 0.15, 0.07, 0.0, 0.11, 0.01, 0.17, 0.01, 0.23, 0.23, 0.0, 0.02, 0.03, 0.0], "other_optical_frequencies_cm-1": [66, 95, 98, 98, 108, 126, 128, 146, 147, 150, 162, 168, 171, 174, 199, 207, 209, 210, 228, 234, 253, 267, 273, 280, 387, 391, 404, 414, 455, 462, 700, 715, 720, 731, 773, 788], "highest_polar_longitudinal_frequency_cm-1": 811}, "structure": {"cell": {"a": 4.865, "b": 9.942, "c": 6.816, "beta": 91.17}, "sites": [["Na", "4e", 0.2395, 0.087, 0.1497], ["Na", "4e", 0.2576, 0.7468, 0.0884], ["Se", "4e", 0.2761, 0.0836, 0.6872], ["O", "4e", 0.2181, 0.21, 0.8526], ["O", "4e", 0.2531, 0.558, 0.3302], ["O", "4e", 0.3779, 0.5995, 0.837]], "relaxed_in": "r²SCAN", "starting_structure": "a measured one from the Crystallography Open Database"}, "ground_state": {"method": "r²SCAN", "program": "dft", "energy_above_hull_meV_per_atom": 0, "magnetic_order": "none"}, "notes_on_the_results": {"notes": ["Of the 3.67 that the ions add to the mean permittivity, 0.54 comes from the vibration at 134 cm⁻¹ (kinetic energy 70% Na, 16% Se and 14% O), 0.53 from that at 126 cm⁻¹ (62% Na, 25% Se and 13% O) and 0.37 from that at 164 cm⁻¹ (59% Na and 37% O). The polar vibrations' mean frequency, weighted by what each adds and taken over inverse squares, is 179 cm⁻¹.", "The lowest optical vibration's kinetic energy is 60% Na, 21% Se and 20% O, and the highest one's 88% O and 12% Se.", "The structure's symmetry forbids piezoelectricity."]}, "run_times": {"this_property": ["r²SCAN DFPT Γ-point phonons, permittivity and Born charges with their ground state (24 atoms, 36 k-points, further k-points of its own for the field's response): 3.2 min on 4 vCPUs (Intel Xeon 6975P-C)."]}}